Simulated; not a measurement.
{"series": "Responses to fields and strains: Fluorite oxides with 2 Gd on cation sites and 1 anion vacancy, in a cell of 32 formula units, as a (001) film at +1% strain", "what_changes": "the host", "about": "These values are gathered from the members' own records, and the series may have further members that aren't given here. A pair of members is compared in the methods that have both. The methods disagree on it if two put it in opposite orders, each by more than any stated margin, and it's otherwise too close to tell if one is within that margin. Signs are counted likewise. A percentage is null where the mean size is within the margin. Agreement between methods doesn't show that they're right.", "quantities": [{"quantity": "the polar phase's static permittivity normal to the film", "methods_and_checks": ["DFT, for one domain at 0 K, from structures that the learned potential PET-MAD proposed. Each functional has its own relaxations. Against measurements, the static permittivity of stress-free cells in r²SCAN+rVV10 had errors of −31 to +145% (8 values) in HfO2 and its alloys and −11 to +27% (6 values) in ZrO2 and its alloys."], "members": [{"member": "Hf0.5Zr0.5O2", "r²SCAN+rVV10": 25.6, "r²SCAN": 26.6, "PBEsol": 26.5, "LDA": 24.8}, {"member": "HfO2", "r²SCAN+rVV10": 23.1, "r²SCAN": 24.1, "PBEsol": 24.1, "LDA": 22.5}, {"member": "ZrO2", "r²SCAN+rVV10": 31.1, "r²SCAN": 31.8, "PBEsol": 31.3, "LDA": 30.7}], "agreement": {"margin": 0.3, "all methods": {"on_each_member's_sign": {"agree": 3, "disagree": 0}, "on_each_pair's_order": {"agree": 3, "disagree": 0}}, "r²SCAN against r²SCAN+rVV10": {"on_each_member's_sign": {"agree": 3, "disagree": 0}, "on_each_pair's_order": {"agree": 3, "disagree": 0}, "mean_difference": 0.9, "mean_absolute_difference_as_percent_of_the_mean_size": 3.4, "mean_absolute_difference_in_changes_between_members_as_percent_of_their_mean_size": 3.8}, "PBEsol against r²SCAN+rVV10": {"on_each_member's_sign": {"agree": 3, "disagree": 0}, "on_each_pair's_order": {"agree": 3, "disagree": 0}, "mean_difference": 0.7, "mean_absolute_difference_as_percent_of_the_mean_size": 2.6, "mean_absolute_difference_in_changes_between_members_as_percent_of_their_mean_size": 10.0}, "LDA against r²SCAN+rVV10": {"on_each_member's_sign": {"agree": 3, "disagree": 0}, "on_each_pair's_order": {"agree": 3, "disagree": 0}, "mean_difference": -0.6, "mean_absolute_difference_as_percent_of_the_mean_size": 2.3, "mean_absolute_difference_in_changes_between_members_as_percent_of_their_mean_size": 5.0}}}, {"quantity": "the polar phase's e33, in C/m²", "methods_and_checks": ["DFT, for one domain at 0 K, from structures that the learned potential PET-MAD proposed. Each functional has its own relaxations. Signs are for an axis along the polarisation, as counted from the fluorite structure. This quantity wasn't checked against measurements in HfO2 or ZrO2."], "members": [{"member": "Hf0.5Zr0.5O2", "r²SCAN+rVV10": -1.77, "r²SCAN": -1.63, "PBEsol": -1.66, "LDA": -1.82}, {"member": "HfO2", "r²SCAN+rVV10": -1.69, "r²SCAN": -1.62, "PBEsol": -1.6, "LDA": -1.7}, {"member": "ZrO2", "r²SCAN+rVV10": -1.58, "r²SCAN": -1.39, "PBEsol": -1.49, "LDA": -1.68}], "agreement": {"margin": 0.015, "all methods": {"on_each_member's_sign": {"agree": 3, "disagree": 0}, "on_each_pair's_order": {"agree": 2, "disagree": 0, "too_close_to_tell": 1}}, "r²SCAN against r²SCAN+rVV10": {"on_each_member's_sign": {"agree": 3, "disagree": 0}, "on_each_pair's_order": {"agree": 2, "disagree": 0, "too_close_to_tell": 1}, "mean_difference": 0.133, "mean_absolute_difference_as_percent_of_the_mean_size": 7.9, "mean_absolute_difference_in_changes_between_members_as_percent_of_their_mean_size": 63.2}, "PBEsol against r²SCAN+rVV10": {"on_each_member's_sign": {"agree": 3, "disagree": 0}, "on_each_pair's_order": {"agree": 3, "disagree": 0}, "mean_difference": 0.0967, "mean_absolute_difference_as_percent_of_the_mean_size": 5.8, "mean_absolute_difference_in_changes_between_members_as_percent_of_their_mean_size": 10.5}, "LDA against r²SCAN+rVV10": {"on_each_member's_sign": {"agree": 3, "disagree": 0}, "on_each_pair's_order": {"agree": 3, "disagree": 0}, "mean_difference": -0.0533, "mean_absolute_difference_as_percent_of_the_mean_size": 3.2, "mean_absolute_difference_in_changes_between_members_as_percent_of_their_mean_size": 47.4}}}, {"quantity": "the polar phase's d33 with its plane clamped, in pm/V", "methods_and_checks": ["DFT, for one domain at 0 K, from structures that the learned potential PET-MAD proposed. Each functional has its own relaxations. Signs are for an axis along the polarisation, as counted from the fluorite structure. This quantity wasn't checked against measurements in HfO2 or ZrO2."], "members": [{"member": "Hf0.5Zr0.5O2", "r²SCAN+rVV10": -5.03, "r²SCAN": -4.59, "PBEsol": -4.85, "LDA": -5.18}, {"member": "HfO2", "r²SCAN+rVV10": -4.61, "r²SCAN": -4.39, "PBEsol": -4.54, "LDA": -4.67}, {"member": "ZrO2", "r²SCAN+rVV10": -4.41, "r²SCAN": -3.87, "PBEsol": -4.3, "LDA": -4.67}], "agreement": {"margin": 0.05, "all methods": {"on_each_member's_sign": {"agree": 3, "disagree": 0}, "on_each_pair's_order": {"agree": 2, "disagree": 0, "too_close_to_tell": 1}}, "r²SCAN against r²SCAN+rVV10": {"on_each_member's_sign": {"agree": 3, "disagree": 0}, "on_each_pair's_order": {"agree": 3, "disagree": 0}, "mean_difference": 0.4, "mean_absolute_difference_as_percent_of_the_mean_size": 8.5, "mean_absolute_difference_in_changes_between_members_as_percent_of_their_mean_size": 51.6}, "PBEsol against r²SCAN+rVV10": {"on_each_member's_sign": {"agree": 3, "disagree": 0}, "on_each_pair's_order": {"agree": 3, "disagree": 0}, "mean_difference": 0.12, "mean_absolute_difference_as_percent_of_the_mean_size": 2.6, "mean_absolute_difference_in_changes_between_members_as_percent_of_their_mean_size": 17.7}, "LDA against r²SCAN+rVV10": {"on_each_member's_sign": {"agree": 3, "disagree": 0}, "on_each_pair's_order": {"agree": 2, "disagree": 0, "too_close_to_tell": 1}, "mean_difference": -0.157, "mean_absolute_difference_as_percent_of_the_mean_size": 3.3, "mean_absolute_difference_in_changes_between_members_as_percent_of_their_mean_size": 32.3}}}, {"quantity": "the tetragonal phase's static permittivity normal to the film, with its fourfold axis in the film's plane", "methods_and_checks": ["DFT, for one domain at 0 K, from structures that the learned potential PET-MAD proposed. Each functional has its own relaxations. Against measurements, the static permittivity of stress-free cells in r²SCAN+rVV10 had errors of −31 to +145% (8 values) in HfO2 and its alloys and −11 to +27% (6 values) in ZrO2 and its alloys."], "members": [{"member": "Hf0.5Zr0.5O2", "note": "In every method the tetragonal cell has distorted with the cell's own period, and only 27 to 53% of the Hf and Zr that could have eight bonds keep them. That can halve its permittivity.", "r²SCAN+rVV10": 38.0, "r²SCAN": 38.9, "PBEsol": 37.9, "LDA": 36.4}, {"member": "HfO2", "note": "In every method the tetragonal cell has distorted with the cell's own period, and only 0% of the Hf and Zr that could have eight bonds keep them. That can halve its permittivity.", "r²SCAN+rVV10": 20.0, "r²SCAN": 19.6, "PBEsol": 19.7, "LDA": 19.1}, {"member": "ZrO2", "note": "In r²SCAN and PBEsol the tetragonal cell has distorted with the cell's own period, and only 0 to 23% of the Hf and Zr that could have eight bonds keep them. That can halve its permittivity. The other methods are in a less distorted form.", "r²SCAN+rVV10": 77.9, "r²SCAN": 43.8, "PBEsol": 22.0, "LDA": 60.3}], "agreement": {"margin": 0.4, "all methods": {"on_each_member's_sign": {"agree": 3, "disagree": 0}, "on_each_pair's_order": {"agree": 2, "disagree": 1}}, "r²SCAN against r²SCAN+rVV10": {"on_each_member's_sign": {"agree": 3, "disagree": 0}, "on_each_pair's_order": {"agree": 3, "disagree": 0}, "mean_difference": -11.2, "mean_absolute_difference_as_percent_of_the_mean_size": 26.0, "mean_absolute_difference_in_changes_between_members_as_percent_of_their_mean_size": 60.4}, "PBEsol against r²SCAN+rVV10": {"on_each_member's_sign": {"agree": 3, "disagree": 0}, "on_each_pair's_order": {"agree": 2, "disagree": 1}, "mean_difference": -18.8, "mean_absolute_difference_as_percent_of_the_mean_size": 41.4, "mean_absolute_difference_in_changes_between_members_as_percent_of_their_mean_size": 96.4}, "LDA against r²SCAN+rVV10": {"on_each_member's_sign": {"agree": 3, "disagree": 0}, "on_each_pair's_order": {"agree": 3, "disagree": 0}, "mean_difference": -6.7, "mean_absolute_difference_as_percent_of_the_mean_size": 14.8, "mean_absolute_difference_in_changes_between_members_as_percent_of_their_mean_size": 28.8}}}, {"quantity": "the monoclinic phase's static permittivity normal to the film, with its long axis (when stress-free) along the film's normal and its twofold axis in the film's plane", "methods_and_checks": ["DFT, for one domain at 0 K, from structures that the learned potential PET-MAD proposed. Each functional has its own relaxations. Against measurements, the static permittivity of stress-free cells in r²SCAN+rVV10 had errors of −31 to +145% (8 values) in HfO2 and its alloys and −11 to +27% (6 values) in ZrO2 and its alloys."], "members": [{"member": "Hf0.5Zr0.5O2", "r²SCAN+rVV10": 15.9, "r²SCAN": 16.5, "PBEsol": 16.7, "LDA": 15.6}, {"member": "HfO2", "r²SCAN+rVV10": 15.0, "r²SCAN": 15.5, "PBEsol": 15.7, "LDA": 14.9}, {"member": "ZrO2", "r²SCAN+rVV10": 16.9, "r²SCAN": 17.4, "PBEsol": 17.6, "LDA": 16.4}], "agreement": {"margin": 0.2, "all methods": {"on_each_member's_sign": {"agree": 3, "disagree": 0}, "on_each_pair's_order": {"agree": 3, "disagree": 0}}, "r²SCAN against r²SCAN+rVV10": {"on_each_member's_sign": {"agree": 3, "disagree": 0}, "on_each_pair's_order": {"agree": 3, "disagree": 0}, "mean_difference": 0.533, "mean_absolute_difference_as_percent_of_the_mean_size": 3.3, "mean_absolute_difference_in_changes_between_members_as_percent_of_their_mean_size": 5.3}, "PBEsol against r²SCAN+rVV10": {"on_each_member's_sign": {"agree": 3, "disagree": 0}, "on_each_pair's_order": {"agree": 3, "disagree": 0}, "mean_difference": 0.733, "mean_absolute_difference_as_percent_of_the_mean_size": 4.6, "mean_absolute_difference_in_changes_between_members_as_percent_of_their_mean_size": 5.3}, "LDA against r²SCAN+rVV10": {"on_each_member's_sign": {"agree": 3, "disagree": 0}, "on_each_pair's_order": {"agree": 3, "disagree": 0}, "mean_difference": -0.3, "mean_absolute_difference_as_percent_of_the_mean_size": 1.9, "mean_absolute_difference_in_changes_between_members_as_percent_of_their_mean_size": 21.1}}}]}